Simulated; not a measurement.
{"formula": "Cs3NaTc2O8", "space_group": "C2/m", "property": "band gap", "method": {"name": "HSE06, without phonons or spin–orbit coupling", "program": "dft", "known_error": "In our one test on a magnet of a 4d or 5d metal HSE06's gap was about 2 eV wider than the measured one, and in 44 magnetic insulators of 3d metals it missed by 0.7 eV on average."}, "notes": ["HSE06's band edges were sought on its k-mesh, at points where the ground state's bands lie at or near their edges, and where its own levels pointed to a narrower gap. So a place that symmetry doesn't fix is usually taken from those bands, and is only rough.", "An atomic sphere holds only a third to three quarters of a 4d or 5d ion's spin.", "Coordinates of k are in the reciprocal axes of the conventional cell.", "The remaining notes are on the crystal's structure and ground state.", "r²SCAN can choose the wrong magnetic order, or give one to a crystal that really has none."], "caution": "Some of these results are doubtful; see the notes after them.", "values": {"band_gap_eV": 1.83, "gap_type": "indirect, but nearly direct", "valence_top_at": "near k = (0, 0.44, 0.49)", "conduction_bottom_at": "near k = (0, 0.46, 0)", "least_direct_gap_eV": 1.86, "least_direct_gap_at": "near k = (0, 0.46, 0)", "sizes_of_the_largest_moments_within_atomic_spheres_μB": {"Tc": 0.41}}, "structure": {"cell": {"a": 10.917, "b": 6.284, "c": 8.249, "beta": 91.29}, "sites": [["Cs", "2a", 0, 0, 0], ["Cs", "4i", 0.3369, 0, 0.6675], ["Na", "2c", 0, 0, 0.5], ["Tc", "4i", 0.332, 0, 0.2334], ["O", "4i", 0.1833, 0, 0.3162], ["O", "4i", 0.3434, 0, 0.0227], ["O", "8j", 0.0961, 0.2646, 0.6912]], "relaxed_in": "r²SCAN", "starting_structure": "a calculated one from the Alexandria database"}, "ground_state": {"method": "r²SCAN", "program": "dft", "energy_above_hull_meV_per_atom": 14, "band_gap_eV": 0.41, "magnetic_order": "antiferromagnetic"}, "notes_on_the_results": {"notes": ["HSE06 can hold up moments and open a false gap in a compound of a 4d or 5d metal that is really a metal, as many ruthenates and molybdates are.", "The remaining notes are on the crystal's structure and ground state.", "The crystal's relaxation began in space group P-3m1 with 14 atoms in the primitive cell, and didn't keep that symmetry."]}, "run_times": {"this_property": ["HSE06 single point with band energies (14 atoms, 36 k-points, bands at 5 k-points, spin-polarised): 1.9 min on 16 vCPUs (Intel Xeon)."]}}